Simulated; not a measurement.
{"formula": "Sr2SiO3Cl2", "space_group": "I4/m", "property": "band gap", "method": {"name": "HSE06, without phonons or spin–orbit coupling, but for the values that name the coupling", "program": "dft"}, "values": {"band_gap_eV": 6.69, "gap_type": "direct", "valence_top_at": "Γ", "conduction_bottom_at": "Γ", "least_direct_gap_eV": 6.69, "band_gap_with_spin_orbit_eV": 6.69}, "structure": {"cell": {"a": 11.207, "c": 9.528}, "sites": [["Sr", "16i", 0.0823, 0.2512, 0.2304], ["Si", "8h", 0.3179, 0.4044, 0], ["O", "8h", 0.3366, 0.5508, 0], ["O", "16i", 0.1281, 0.7549, 0.3538], ["Cl", "4d", 0, 0.5, 0.25], ["Cl", "4e", 0, 0, 0.2029], ["Cl", "8h", 0.1, 0.7453, 0]], "relaxed_in": "r²SCAN", "starting_structure": "a calculated one from the Materials Project"}, "ground_state": {"method": "r²SCAN", "program": "dft", "energy_above_hull_meV_per_atom": 0, "band_gap_eV": 5.88, "magnetic_order": "none"}, "notes_on_the_results": {"notes": ["Spin–orbit coupling doesn't change the gap in r²SCAN on this structure, and so is taken not to change HSE06's."], "on_the_method": {"known_error": "In our tests on 19 crystals other than halides to which it gave over 6 eV, HSE06 missed the measured gap, mostly an edge of absorption, by 0.65 eV on average, and was usually too narrow."}}, "run_times": {"this_property": ["HSE06 single point with band energies (32 atoms, 2×2×2 k-mesh, bands at 2 k-points): 24 s on 16 vCPUs (AMD EPYC).", "r²SCAN+SOC single point with band energies (32 atoms, 3×3×3 k-mesh, with a search for the band edges over many further k-points): 31 s on 16 vCPUs (AMD EPYC).", "Together these used 15 vCPU-minutes.", "Of these, the runs added for a study of the band edges with spin–orbit coupling (methods run: r²SCAN+SOC) used 8.3 vCPU-minutes.", "A calculation may also rest on runs that weren't added for it."]}}